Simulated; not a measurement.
{"formula": "Cr3Si", "space_group": "Pm-3n", "property": "the elastic constants, and the bulk, shear and Young's moduli", "method": {"name": "small strains, starting from the crystal as relaxed in AM05", "program": "VASP 6.6.1", "run_in": "AM05", "as_run": ["VASP strained the relaxed crystal, in AM05."], "in_general": "The cell is strained slightly along each independent direction, its atoms are relaxed, and the elastic constants are read from the stresses, in the ground state's own method and magnetic order. The moduli are Hill's means for a dense polycrystal at 0 K. They say how a perfect crystal gives at first, and nothing of when it yields or breaks. Our DFT code, VASP or ABINIT gives the forces and stresses, and our own scripts fit the constants to them. Outside our DFT code they also relax the atoms, and they correct VASP's stress for its cutoff."}, "notes": ["VASP strained the relaxed crystal, in AM05."], "structure": {"cell": {"a": 4.461}, "sites": [["Cr", "6c", 0.25, 0, 0.5], ["Si", "2a", 0, 0, 0]], "relaxed_in": "AM05", "starting_structure": "a measured one from the Crystallography Open Database"}, "values": {"bulk_modulus_in_GPa": 268, "shear_modulus_in_GPa": 170, "Young's_modulus_in_GPa": 422}, "notes_on_the_results": {"notes": ["Elastic constants in GPa (atoms relaxed under strains of about 2%): C₁₁ = 524, C₁₂ = 140, C₄₄ = 157.", "A polycrystal, by Hill's mean: bulk modulus 268 GPa, shear modulus 170 GPa, Young's modulus 422 GPa, Poisson's ratio 0.24."]}, "run_times": {"this_calculation": ["The learned potential PET-OMat, finite-difference Hessian to precondition DFT's relaxation, 2 runs (8 atoms): 10 s each on 4 vCPUs (AMD EPYC).", "VASP, AM05 relaxation in a fixed cell for the elastic constants, 2 runs (8 atoms, 15×15×15 k-mesh, 3 steps): 9.7 to 11 min each on 16 vCPUs.", "Together these used 5.6 vCPU-hours."]}}